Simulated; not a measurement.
{"formula": "Ag2HgSeCl2", "space_group": "Cmc2_1", "property": "spin–orbit splittings at the band edges", "method": {"name": "r²SCAN with spin–orbit coupling", "program": "dft", "known_error": "In our tests on 11 semiconductors with no atom heavier than tellurium, r²SCAN's split-off energies were typically 5% under the measured ones (in Carrier and Wei, arXiv:cond-mat/0403409), while its gaps are usually too narrow, and its spin splittings have had only one test against measurement (Sakano et al., arXiv:1205.3005)."}, "notes": ["The bands, and so the gap, were made self-consistent with spin–orbit coupling, with no atom moved.", "Coordinates of k are in the reciprocal axes of the conventional cell.", "The remaining notes are on the crystal's structure and ground state.", "r²SCAN+rVV10 puts Cu's and Ag's filled d levels too high, so such a compound's gap is typically 1 to 2 eV too narrow, and can close."], "caution": "The crystal's structure or ground state is in some doubt; see the notes after the results.", "structure": {"cell": {"a": 14.876, "b": 6.033, "c": 6.386}, "sites": [["Ag", "8b", 0.1678, 0.1138, 0], ["Hg", "4a", 0, 0.4872, 0.3944], ["Se", "4a", 0, 0.1812, 0.1319], ["Cl", "8b", 0.1714, 0.306, 0.6265]], "relaxed_in": "r²SCAN+rVV10", "starting_structure": "a calculated one, made by putting other elements into a structure from the Materials Project or the Crystallography Open Database and relaxing it with the learned potential PET-OMat"}, "values": {"r²SCAN_gap_without_the_coupling_eV": 1.46, "r²SCAN_gap_with_the_coupling_eV": 1.45, "valence_top_at": "near k = (0, 0.54, 0)", "conduction_bottom_at": "Γ", "valence_spin_splitting_meV": 9, "conduction_spin_splitting_meV": 0, "conduction_spin_splitting_coefficient_α_eV_Å": "under 0.05"}, "ground_state": {"method": "r²SCAN+rVV10", "program": "dft", "energy_above_hull_meV_per_atom": 29, "magnetic_order": "none"}, "notes_on_the_results": {"notes": ["Without the coupling, neither edge is a threefold level that lies clear of the other bands, so no split-off energy is given.", "Spins at the valence edge: the band's two branches lie 9.4 meV apart. The edge is a valley away from the k-points at which time reversal makes them meet, so it has no linear coefficient. Of such points the band comes nearest to the edge at the zone-boundary point k = (0.5, 0.5, 0), 21 meV lower, near which its branches part by 2αk, with α of 0.09 eV Å roughly along [1 2 0] and under 0.05 across it.", "Spins at the conduction edge: the band's two branches lie within 1 meV of each other. Near Γ they have no splitting that is linear in k, or one with a coefficient under 0.05 eV Å. The fit gives about 0.020, which is too small to be resolved here.", "The remaining notes are on the crystal's structure and ground state.", "The crystal's relaxation moved far from the starting structure."]}, "run_times": {"this_property": ["r²SCAN single point, 2 runs (12 atoms): 10 s (36 k-points) and 29 s (144 k-points) on 4 vCPUs (Intel Xeon).", "r²SCAN single point with band energies (12 atoms, 36 k-points, bands at 64 k-points): 12 s on 16 vCPUs (AMD EPYC).", "r²SCAN single point with band energies (12 atoms, 36 k-points, bands at 11 k-points): 16 s on 4 vCPUs (Intel Xeon).", "r²SCAN+SOC single point with band energies (12 atoms, 36 k-points, with a search for the band edges over many further k-points): 79 s on 16 vCPUs (Intel Xeon).", "Together these used 28 vCPU-minutes."]}}